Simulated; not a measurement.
{"formula": "GeS", "space_group": "Pnma", "property": "an insulator's quasiparticle gap, as photoemission measures it", "method": {"name": "a repeat of G₀W₀, starting from the crystal as relaxed in r²SCAN+rVV10", "program": "VASP 6.6.1", "settings": {"start": "r²SCAN"}, "as_run": ["G₀W₀ was repeated only on a coarser k-mesh and with the smaller bases, with no estimate of the repeat's own error. The corrections for finer meshes and for the largest basis are our DFT code's in both results, and are unchecked."], "by_quantity": ["band gap, least direct gap: G₀W₀ from r²SCAN"], "the_first_calculation_in_general": "One step of many-body perturbation theory corrects a starting functional's band edges for screened exchange and correlation. Excitons, phonons and spin–orbit coupling, which usually lower absorption edges, are left out. Started from r²SCAN it averaged 0.1 eV above 24 simple solids' measured gaps, and started from HSE06 0.3, scattering by 0.2. From r²SCAN, shallow filled d levels left gaps too narrow, by 1.4 eV in CuCl and 0.5 in ZnO, probably partly because our basis is incomplete. Our DFT code calculates the quasiparticle levels. Our own scripts extrapolate them in plane waves and k-points, interpolate the corrections onto the crystal's denser bands, and for heavy atoms may estimate spin–orbit coupling from its effect in r²SCAN."}, "notes": ["VASP repeated G₀W₀ from r²SCAN on the ground state's structure, with its own PAW files, on 6 k-points. VASP also repeated the runs that extrapolate the basis, up to a cutoff of 165 eV in the screening, on a coarse mesh. The corrections for finer meshes and higher cutoffs are our DFT code's."], "caution": "Some of these results are doubtful; see the notes after them.", "values": {"band_gap_by_G₀W₀_from_r²SCAN_in_eV": 1.86, "least_direct_gap_by_G₀W₀_from_r²SCAN_in_eV": 1.86, "excess_of_the_least_direct_gap_over_the_band_gap_by_G₀W₀_from_r²SCAN_in_eV": 0}, "structure": {"cell": {"a": 10.574, "b": 3.604, "c": 4.424}, "sites": [["Ge", "4c", 0.1244, 0.25, 0.1302], ["S", "4c", 0.3476, 0.25, 0.9902]], "relaxed_in": "r²SCAN+rVV10", "starting_structure": "a measured one from the Crystallography Open Database"}, "notes_on_the_results": {"notes": ["Band gap by G₀W₀: 1.86 eV with VASP's runs in place of those of our DFT code, against 1.84 from our DFT code alone.", "G₀W₀ was repeated only on a coarser k-mesh and with the smaller bases, with no estimate of the repeat's own error. The corrections for finer meshes and for the largest basis are our DFT code's in both results, and are unchecked."]}, "run_times": {"this_calculation": ["VASP, G₀W₀@r²SCAN quasiparticle energies with their ground state, 3 runs (8 atoms, 6 k-points): from 2.3 min (464 bands, 105 eV screening cutoff) to 6.1 min (864 bands, 165 eV screening cutoff) on 16 vCPUs (AMD EPYC), summing to 12 min."]}}